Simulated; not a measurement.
{"formula": "Mg3SeS2", "space_group": "Immm", "property": "point defect", "of": {"defect": "N on S's site"}, "method": {"name": "r²SCAN supercell at one k-point, searched from several starting structures in PBEsol, corrected for its size, and set against HSE06's band edges", "program": "VASP 6.6.1, with our DFT code for the band edges and the permittivity, and pydefect 0.10.1 for the correction", "known_error": "Twenty-four acceptors' levels were 0.26 eV from measured ones on average, and mostly too deep, and localised holes were up to 0.8 eV too deep; formation energies were 0.5 eV off for Schottky and Frenkel pairs, nearly all in halides, and a like calculation of neutral oxygen vacancies was 0.8 eV off."}, "notes": ["Charges from +1 to −1 were calculated, in a supercell of 54 atoms whose images lie 11.2 Å apart. There, at one mean-value k-point, away from Γ, VASP relaxed ten defect structures with PBEsol, and then, with r²SCAN, the best at each charge that the defect held. A relaxation stops, often at its first step in the second functional, once it is predicted to gain under 4 meV more in the first or 8 meV in the second, and that gain is counted. One that runs out of steps may have up to 50 meV left. The size correction (after Kumagai and Oba) uses a static permittivity of 15.5 to 17.0 by axis.", "Aligned by the mean electrostatic potential, HSE06's valence-band top lies 0.37 eV below r²SCAN's, and its conduction-band bottom 0.08 eV below r²SCAN's, whose gap is 2.93 eV with the supercell's settings. Unless it is said below, a deep level stays put while those edges move, so its depth changes by that edge's shift.", "The remaining notes are on the crystal's structure and ground state.", "The gap in r²SCAN is typically 20 to 30% too narrow, by our tests."], "caution": "Some of these results are doubtful; see the notes after them.", "structure": {"cell": {"a": 3.74, "b": 5.302, "c": 11.236}, "sites": [["Mg", "2a", 0, 0, 0], ["Mg", "4i", 0, 0, 0.3254], ["Se", "2d", 0.5, 0, 0.5], ["S", "4j", 0.5, 0, 0.1665]], "relaxed_in": "r²SCAN", "starting_structure": "a calculated one from the Alexandria database"}, "values": {"host_band_gap_eV": 3.22, "stable_charges": [0, -1], "further_charges_may_be_stable": true, "transition_levels": [{"charges": "0/-1", "above_valence_band_eV": 0.4, "below_conduction_band_eV": 2.82, "kind": "hole localised at the defect"}], "formation_energy_with_fermi_level_at_valence_band_top_eV": {"+1": 2.38, "0": 2.36, "-1": 2.76}, "formation_energy_with_fermi_level_in_mid_gap_eV": 1.14, "growth_for_these_energies": {"favours_the_defect": "most", "chemical_potentials_from_elements_at_0_K_eV": {"N": -1.03, "S": -2.5}, "in_equilibrium_with": ["the phases into which the crystal would decompose, in its place", "N₂ gas at 1000 K and 1 bar", "solid MgS from the Materials Project", "solid Mg₃N₂ from the Materials Project"]}, "unpaired_electrons": {"0": 1, "-1": 0}}, "ground_state": {"method": "r²SCAN", "program": "our DFT code", "energy_above_hull_meV_per_atom": 15, "magnetic_order": "none"}, "notes_on_the_results": {"notes": ["At the level (0/−1) the hole is localised on a single Se (one with 6 Mg neighbours). Its energy is taken from the orbital that it empties, in the distorted cell with that orbital filled, since r²SCAN would spread it out, and moves with the valence-band top from r²SCAN to HSE06. In our tests holes that spread this far over their neighbours came out 0.2 to 0.3 eV too deep in a cell of the usual size. It isn't known whether the defect can turn positive, since no starting structure put a second hole into the first one's distortion.", "At a charge of −1, it has 6 Mg at 2.23 to 2.27 Å, where S had 6 Mg at 2.59 to 2.65 Å. At a charge of 0 the defect has the localised hole. 32% of its orbital is on one Se, with 23% in all on two S and 20% in all on two more Se nearby. The first Se's 6 bonds to Mg, of 2.68 to 2.75 Å, lengthen by between 0.03 and 0.12 Å.", "At a charge of +1 it or the atoms near it can rearrange, but the best such structure that was found misses being stable by 0.02 eV where it comes nearest: it has 1 S at 1.89 Å and 4 Mg at 2.12 to 2.30 Å, where S had 6 Mg at 2.59 to 2.65 Å (of which 2 Mg are now 3.84 to 3.92 Å away), and lies 1.2 Å off the site.", "These energies put the crystal 15 meV per atom above its competing phases of other formulas, which is within the functional's error, so it is taken as level with them, which narrows the chemical potentials' range or fixes them.", "The following capture's numbers are only for information, and aren't settled, since the carrier is loosely trapped, and in GaN such a one's emission came out 0.8 eV too low. At a charge of 0 the defect can capture an electron from the conduction-band bottom, which frees 2.82 eV. The atoms then move, by 1.4 amu^½ Å in mass-weighted distance, and give 0.37 eV to phonons, so the emission peaks at 2.45 eV. Of that relaxation, 0.20 eV is the correction for the cell's size, mostly for the ions' polarisation beyond it. The motion and its forces are only those within the cell. By the forces that set off that motion, the phonons' mean energy is 39 meV, and so the Huang–Rhys factor is 9.5. That makes the band 0.28 eV wide at half its height in the cold, and 0.35 eV at 300 K. The two states' parabolas cross 4.1 eV up, which is the classical barrier to capture without light. Any error in HSE06's gap passes into these energies.", "N₂ is taken as no richer than at 1000 K and 1 bar, and all else is at 0 K. With the Fermi level less than 0.47 eV below the conduction-band bottom its energy is below zero, so it would form until it had pushed the Fermi level back.", "Only the nearest neighbours are listed, so longer bonds may be left out. HSE06 often makes so wide a gap too narrow, by a few tenths of an eV or, in the widest, by over 2 eV, so levels may lie further from one edge or both than is given, and one just inside the true gap may be missed. The edges' error also passes into the formation energies of charged states, and of those with a shallow or localised carrier."]}, "run_times": {"this_property": ["Our DFT code, r²SCAN single point (6 atoms, 72 k-points): 7 s on 4 vCPUs (AMD EPYC).", "Our DFT code, HSE06 single point with band energies (6 atoms, 72 k-points, bands at 1 k-point): 22 s on 16 vCPUs (AMD EPYC).", "Our DFT code, r²SCAN single point with band energies (6 atoms, 243 k-points, bands at 4 k-points): 10 s on 4 vCPUs (AMD EPYC).", "Our DFT code, r²SCAN DFPT Γ-point phonons, permittivity and Born charges with their ground state (6 atoms, 135 k-points, further k-points of its own for the field's response): 13 s on 16 vCPUs (AMD EPYC).", "pydefect, finite-size charge corrections, 18 runs: 2 to 4 s each on 4 vCPUs, summing to 50 s.", "Its runs, timed or not, include those on the perfect crystal, and any on an element, but not those behind its hull of competing phases."]}}